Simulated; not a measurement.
{"formula": "C2H3N", "space_group": "P2_1/c", "property": "Bader charges", "method": {"name": "r²SCAN+rVV10, with Bader's analysis of the density", "program": "our DFT code", "known_error": "In our tests on over 100 crystals, our DFT code's and VASP's mean charges of an element differed by 0.01 e in the median, and by about 0.3 e at most, in perchlorates, where our DFT code's match a calculation with all the electrons."}, "notes": ["Sites are numbered by element in the order of the structure's list, and are given only where an element's atoms differ by 0.05 e or more.", "A Bader charge is not an oxidation state: in a salt it's usually smaller, and in an alloy it also counts how the atoms share the space.", "Our own script averages the atoms' charges, and gives any maximum of the density on a bond between two like atoms of a non-metal or metalloid to those atoms.", "The remaining notes are on the crystal's structure and ground state.", "In a crystal of molecules, the gap in r²SCAN+rVV10 was typically 35 to 45% narrower than by G₀W₀ in our tests."], "caution": "The crystal's structure or ground state is in some doubt; see the notes after the results.", "values": {"mean_charges_e": {"C": 0.5, "H": 0.11, "N": -1.35}, "charges_of_unlike_sites_e": {"C1": 0.05, "C2": 0.95}, "mean_basin_volumes_Å3": {"C": 9.7, "H": 5.7, "N": 21.1}}, "structure": {"cell": {"a": 3.84, "b": 7.934, "c": 7.625, "beta": 97.95}, "sites": [["C", "4e", 0.081, 0.0346, 0.2485], ["C", "4e", 0.29, 0.1464, 0.3695], ["H", "4e", 0.061, 0.053, 0.6768], ["H", "4e", 0.1067, 0.6074, 0.3421], ["H", "4e", 0.2511, 0.5375, 0.6727], ["N", "4e", 0.4571, 0.2354, 0.4675]], "relaxed_in": "r²SCAN+rVV10", "starting_structure": "a measured one from the Crystallography Open Database"}, "ground_state": {"method": "r²SCAN+rVV10", "program": "our DFT code", "energy_above_hull_meV_per_atom": 232, "magnetic_order": "none"}, "notes_on_the_results": {"notes": ["The remaining notes are on the crystal's structure and ground state.", "Its volume ends 13% smaller and its cell's a ends 6% shorter than in the measured structure from which it began. The calculation leaves out thermal and zero-point expansion.", "Another structure of this formula, in space group P2_12_12_1, made of separate C₄H₆N₂ molecules, lies 90 meV per atom below the crystal."]}, "run_times": {"this_property": ["Our DFT code, r²SCAN+rVV10 single point with Bader charges (24 atoms, 180 k-points): 8 s on 16 vCPUs (AMD EPYC)."]}}